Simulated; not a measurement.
{"material": "amorphous Tm₀.₉Zn₀.₁O₁.₄₅ on Ge", "family": "amorphous insulators on silicon, germanium and other cubic channels", "design": {"channel": "Ge", "host": "Tm", "guest": "Zn", "share": 0.1, "nitrogen": 0}, "what": "one periodic stack of partly crystallised Tm₀.₉Zn₀.₁O₁.₄₅ and Ge(001), with two interfaces", "formula": "Tm46Zn5Ge88O90", "method": "A stack is periodic, with two abrupt interfaces on Ge(001), and has no native oxide, interlayer, hydrogen or fixed charge. The insulator has just enough extra anions to take the electrons of the faces' cut bonds. The insulator was melted and quenched between the faces by the learned potential PET-MAD, with every mass set to 25 u, under restraints that keep the channel whole, its back bonds free of anions, the anions apart and the film unpolarised. Then r²SCAN relaxed it for up to about eight steps at one k-point, with the channel's inner planes held, and lined up the two sides by the potentials at their atoms. The insulator's edges are medians over 6 cells of the glass alone, which PET-MAD quenched and r²SCAN relaxed. They are from PBE0 with 1/ε∞ of exact exchange, in one snapshot of PET-MAD's zero-point and 300 K vibrations. The channel's edges are HSE06's at r²SCAN's lattice, with the valence edge raised as spin–orbit coupling raises r²SCAN's. The code is our DFT code, but for the channel's lattice and spin–orbit shift and the glass's ε∞, which are VASP's.", "check_against_measurements": {"summary": "This method failed its check, against internal photoemission from one group on 12 channels and photoemission from seven groups on silicon. Between channels, a change in the insulator's conduction edge over the channel's valence edge was 0.68 eV off (root mean square), where 0.5 was allowed and predicting no change gives 0.70. A change of insulator was 0.69 eV off for electrons, against 0.64, and 0.87 for holes, against 0.92. Without silica, both were about twice as far off as predicting no change. Against internal photoemission, the conduction edges of insulators other than silica lay 0.5 eV too low on silicon, on average, and 0.5 eV too high on germanium. Barriers for holes were 0.7 eV too high on average, and Al₂O₃'s and HfO₂'s on silicon 0.9 to 2.3 eV too high. Nine of the alloy channels weren't compared, SiGe among them. The channel's gap, which the barrier for electrons subtracts, is unchecked, as are the density, the permittivity and the bonds.", "properties": {}}, "known_limit": "Where our DFT code holds a lanthanide's 4f shell in the core, it uses pslibrary's PAW files with an added f projector. That projector was set by agreement with VASP, so a repeat in VASP isn't wholly independent.", "caveats": ["The potential feels no long-range field, and it sets where the ions near the interface end up, and so the interface's dipole. Melting eight pairs again in r²SCAN moved their mean barriers by up to 0.7 eV, and the standard errors leave that out.", "A stack has a gap if r²SCAN gives it over 0.3 eV at its one k-point. The others are averaged in, and the mean is unsound if they are the majority.", "The learned potential treated Tm as Lu. DFT has Tm with its 4f shell in the core, so the edges leave out any 4f levels.", "By our own rule, a cell is partly crystallised if its cations' strongest Bragg peak is over half a perfect crystal's. Glassy ones have 0.15 to 0.4 of it, and some lie between.", "The hybrid's gaps of these glasses can miss those of real films by about 2 eV either way. Silica's is 9.9 eV against a measured 8.9 (Afanas'ev and Stesmans, 2000)."], "this_stack": {"electron_barrier_ev": 2.704, "hole_barrier_ev": 2.061, "r2scan_gap_at_one_k_point_ev": 0.738}, "mean_of_all_stacks": {"electron_barrier_ev": 2.531, "hole_barrier_ev": 2.23, "percent_with_a_gap": 90.0}, "partly_crystallised": true, "strongest_bragg_peak_of_the_cations": 0.61, "mean_atom_of_the_channel_faces": {"bonds_to_insulator_anions": 2.062, "bonds_to_insulator_cations": 0.0, "bonds_along_the_face": 0.0, "share_with_under_four_bonds": 0.0}, "largest_force_left_ev_angstrom": 0.065, "quench_ps": 14.4, "structure_from_learned_potential": {"lattice_angstrom": [[11.361, 0.0, 0.0], [0.0, 11.361, 0.0], [0.0, 0.0, 31.199]], "sites_fractional": [["Ge", 0.9887, 0.0241, 0.4582], ["Ge", 0.1873, 0.2354, 0.484], ["Ge", 0.9786, 0.4925, 0.4462], ["Ge", 0.261, 0.7741, 0.4554], ["Ge", 0.4688, 0.0001, 0.4518], ["Ge", 0.7735, 0.2794, 0.4533], ["Ge", 0.4908, 0.5289, 0.4602], ["Ge", 0.7234, 0.7163, 0.4648], ["Ge", 0.1303, 0.3641, 0.4143], ["Ge", 0.3426, 0.1438, 0.4159], ["Ge", 0.1123, 0.8849, 0.4139], ["Ge", 0.3667, 0.633, 0.408], ["Ge", 0.6125, 0.3829, 0.4152], ["Ge", 0.8748, 0.1368, 0.4062], ["Ge", 0.6296, 0.8803, 0.4155], ["Ge", 0.8528, 0.6264, 0.4074], ["Ge", 0.0067, 0.2538, 0.3635], ["Ge", 0.2463, 0.0017, 0.3663], ["Ge", 0.9952, 0.7507, 0.3668], ["Ge", 0.2472, 0.4964, 0.3658], ["Ge", 0.4919, 0.2473, 0.3686], ["Ge", 0.7498, 0.0009, 0.3654], ["Ge", 0.5046, 0.7547, 0.366], ["Ge", 0.7385, 0.4938, 0.3638], ["Ge", 0.125, 0.125, 0.3186], ["Ge", 0.375, 0.375, 0.3186], ["Ge", 0.125, 0.625, 0.3186], ["Ge", 0.375, 0.875, 0.3186], ["Ge", 0.625, 0.125, 0.3186], ["Ge", 0.875, 0.375, 0.3186], ["Ge", 0.625, 0.625, 0.3186], ["Ge", 0.875, 0.875, 0.3186], ["Ge", 0.0, 0.0, 0.2731], ["Ge", 0.25, 0.25, 0.2731], ["Ge", 0.0, 0.5, 0.2731], ["Ge", 0.25, 0.75, 0.2731], ["Ge", 0.5, 0.0, 0.2731], ["Ge", 0.75, 0.25, 0.2731], ["Ge", 0.5, 0.5, 0.2731], ["Ge", 0.75, 0.75, 0.2731], ["Ge", 0.125, 0.375, 0.2276], ["Ge", 0.375, 0.125, 0.2276], ["Ge", 0.125, 0.875, 0.2276], ["Ge", 0.375, 0.625, 0.2276], ["Ge", 0.625, 0.375, 0.2276], ["Ge", 0.875, 0.125, 0.2276], ["Ge", 0.625, 0.875, 0.2276], ["Ge", 0.875, 0.625, 0.2276], ["Ge", 0.0, 0.25, 0.1821], ["Ge", 0.25, 0.0, 0.1821], ["Ge", 0.0, 0.75, 0.1821], ["Ge", 0.25, 0.5, 0.1821], ["Ge", 0.5, 0.25, 0.1821], ["Ge", 0.75, 0.0, 0.1821], ["Ge", 0.5, 0.75, 0.1821], ["Ge", 0.75, 0.5, 0.1821], ["Ge", 0.125, 0.125, 0.1366], ["Ge", 0.375, 0.375, 0.1366], ["Ge", 0.125, 0.625, 0.1366], ["Ge", 0.375, 0.875, 0.1366], ["Ge", 0.625, 0.125, 0.1366], ["Ge", 0.875, 0.375, 0.1366], ["Ge", 0.625, 0.625, 0.1366], ["Ge", 0.875, 0.875, 0.1366], ["Ge", 0.0038, 0.994, 0.09], ["Ge", 0.2563, 0.2449, 0.0901], ["Ge", 0.0025, 0.4946, 0.0896], ["Ge", 0.2562, 0.7448, 0.0892], ["Ge", 0.5016, 0.9947, 0.0909], ["Ge", 0.7562, 0.247, 0.0896], ["Ge", 0.4997, 0.4972, 0.0902], ["Ge", 0.7625, 0.7413, 0.0917], ["Ge", 0.1314, 0.3693, 0.0452], ["Ge", 0.3719, 0.1099, 0.0434], ["Ge", 0.1279, 0.8658, 0.0442], ["Ge", 0.375, 0.6135, 0.0414], ["Ge", 0.6287, 0.3745, 0.046], ["Ge", 0.8828, 0.1187, 0.0435], ["Ge", 0.634, 0.8645, 0.0505], ["Ge", 0.8792, 0.6157, 0.042], ["Ge", 0.032, 0.2226, 0.0008], ["Ge", 0.2309, 0.0002, 0.9947], ["Ge", 0.0288, 0.7199, 0.9983], ["Ge", 0.2335, 0.5011, 0.9941], ["Ge", 0.5196, 0.226, 0.0055], ["Ge", 0.7388, 0.0008, 0.0027], ["Ge", 0.5286, 0.7272, 0.005], ["Ge", 0.7319, 0.5121, 0.9973], ["Tm", 0.9524, 0.7568, 0.6502], ["O", 0.2774, 0.1865, 0.5274], ["O", 0.2753, 0.7101, 0.8806], ["O", 0.3773, 0.9216, 0.5687], ["O", 0.7718, 0.7306, 0.7735], ["O", 0.0011, 0.7834, 0.9476], ["O", 0.7962, 0.9408, 0.8412], ["O", 0.3302, 0.6765, 0.7932], ["Tm", 0.9204, 0.083, 0.8237], ["O", 0.512, 0.438, 0.6436], ["Tm", 0.6933, 0.5477, 0.7688], ["Zn", 0.9134, 0.2337, 0.9044], ["O", 0.5246, 0.0546, 0.6212], ["Tm", 0.9419, 0.7954, 0.7536], ["O", 0.0773, 0.3675, 0.6405], ["Tm", 0.3948, 0.8497, 0.9042], ["O", 0.6271, 0.577, 0.7052], ["O", 0.7452, 0.1013, 0.7088], ["O", 0.5837, 0.6477, 0.4811], ["O", 0.533, 0.7215, 0.8821], ["O", 0.1393, 0.6202, 0.9762], ["O", 0.8121, 0.7076, 0.5113], ["Tm", 0.4721, 0.4911, 0.5772], ["Tm", 0.4654, 0.86, 0.6308], ["O", 0.2637, 0.4253, 0.9456], ["Tm", 0.1769, 0.2665, 0.586], ["O", 0.9975, 0.2982, 0.9533], ["Zn", 0.2206, 0.0531, 0.7697], ["O", 0.9076, 0.9803, 0.7667], ["O", 0.702, 0.2266, 0.6333], ["Tm", 0.4583, 0.7996, 0.759], ["O", 0.6201, 0.8448, 0.5362], ["Tm", 0.7061, 0.9964, 0.512], ["O", 0.0695, 0.8602, 0.8671], ["O", 0.3827, 0.4427, 0.7457], ["O", 0.5303, 0.2854, 0.5688], ["Zn", 0.1353, 0.3365, 0.9164], ["O", 0.8227, 0.3922, 0.6789], ["O", 0.3097, 0.9515, 0.8535], ["O", 0.3026, 0.9256, 0.6573], ["Tm", 0.2753, 0.105, 0.6684], ["O", 0.8412, 0.2472, 0.8016], ["O", 0.9088, 0.0639, 0.6377], ["O", 0.7619, 0.7423, 0.894], ["O", 0.1345, 0.3584, 0.5204], ["O", 0.4976, 0.8253, 0.9633], ["O", 0.7338, 0.1983, 0.4985], ["O", 0.8773, 0.3904, 0.4779], ["Tm", 0.908, 0.2631, 0.6372], ["O", 0.0692, 0.1292, 0.4896], ["Tm", 0.4594, 0.2733, 0.7564], ["Tm", 0.5108, 0.2443, 0.6407], ["O", 0.7555, 0.2165, 0.887], ["O", 0.111, 0.0992, 0.8187], ["O", 0.8919, 0.9677, 0.4978], ["Tm", 0.6177, 0.1303, 0.9183], ["O", 0.3367, 0.212, 0.6148], ["O", 0.533, 0.4634, 0.8798], ["Tm", 0.2137, 0.5333, 0.5269], ["O", 0.5154, 0.2133, 0.8673], ["Tm", 0.1934, 0.2838, 0.8224], ["Tm", 0.6938, 0.9947, 0.7611], ["Tm", 0.6734, 0.7867, 0.8318], ["O", 0.9529, 0.2345, 0.7081], ["O", 0.0315, 0.3308, 0.8657], ["Tm", 0.9571, 0.4183, 0.5437], ["Tm", 0.1459, 0.5521, 0.6332], ["Tm", 0.397, 0.3397, 0.8972], ["O", 0.4067, 0.5054, 0.5081], ["O", 0.4302, 0.7379, 0.6919], ["O", 0.3366, 0.173, 0.7942], ["O", 0.84, 0.8505, 0.6954], ["O", 0.5401, 0.9759, 0.8935], ["Tm", 0.72, 0.7298, 0.579], ["Tm", 0.2253, 0.5422, 0.7644], ["Tm", 0.206, 0.8035, 0.818], ["Tm", 0.4632, 0.0578, 0.8313], ["O", 0.2734, 0.4692, 0.5872], ["O", 0.1513, 0.095, 0.7166], ["Tm", 0.6852, 0.7549, 0.6901], ["O", 0.8956, 0.8129, 0.5863], ["O", 0.4411, 0.6918, 0.5909], ["Tm", 0.9291, 0.4123, 0.8158], ["Tm", 0.6846, 0.561, 0.898], ["O", 0.051, 0.5758, 0.5702], ["Tm", 0.1608, 0.0429, 0.8852], ["O", 0.5584, 0.6513, 0.7996], ["O", 0.6279, 0.6252, 0.9782], ["O", 0.8618, 0.4622, 0.7561], ["O", 0.9807, 0.2338, 0.5703], ["O", 0.0385, 0.5707, 0.4902], ["Zn", 0.6363, 0.8387, 0.9228], ["Tm", 0.4389, 0.547, 0.6929], ["Tm", 0.7147, 0.0314, 0.6415], ["O", 0.0565, 0.8595, 0.7019], ["Tm", 0.9941, 0.4278, 0.7092], ["O", 0.6271, 0.3664, 0.7673], ["O", 0.0832, 0.8995, 0.5447], ["O", 0.0065, 0.5953, 0.6795], ["O", 0.9703, 0.0692, 0.8931], ["Tm", 0.4221, 0.5947, 0.8461], ["O", 0.244, 0.5852, 0.6962], ["O", 0.7866, 0.6564, 0.641], ["O", 0.0965, 0.4046, 0.776], ["O", 0.6336, 0.1172, 0.9905], ["O", 0.7565, 0.9588, 0.9478], ["O", 0.3081, 0.4303, 0.8409], ["Tm", 0.2046, 0.9027, 0.594], ["Tm", 0.9922, 0.7411, 0.5347], ["Tm", 0.4273, 0.1125, 0.56], ["O", 0.131, 0.1145, 0.9782], ["O", 0.1492, 0.7489, 0.6296], ["O", 0.7716, 0.4647, 0.9469], ["O", 0.5225, 0.0568, 0.5015], ["O", 0.1435, 0.0762, 0.609], ["O", 0.2429, 0.2181, 0.8883], ["O", 0.6508, 0.8458, 0.6311], ["Tm", 0.7102, 0.4899, 0.6388], ["O", 0.0923, 0.6962, 0.7783], ["Tm", 0.4473, 0.7786, 0.5314], ["O", 0.8208, 0.3935, 0.5884], ["Tm", 0.6648, 0.2972, 0.8332], ["Zn", 0.1355, 0.7484, 0.9109], ["Tm", 0.711, 0.2537, 0.5648], ["Tm", 0.9718, 0.0422, 0.7038], ["Tm", 0.7788, 0.2763, 0.733], ["O", 0.7628, 0.4797, 0.8411], ["O", 0.6442, 0.5562, 0.5771], ["O", 0.4918, 0.2558, 0.9515], ["Tm", 0.9652, 0.0394, 0.5698], ["O", 0.5521, 0.9073, 0.8044], ["O", 0.382, 0.8731, 0.4709], ["O", 0.2499, 0.7162, 0.5088], ["O", 0.2546, 0.9415, 0.9427], ["Tm", 0.8946, 0.8885, 0.8983], ["O", 0.5896, 0.8931, 0.7203], ["O", 0.4269, 0.1927, 0.6987], ["O", 0.5989, 0.1436, 0.7891], ["O", 0.2868, 0.8921, 0.7608], ["Tm", 0.2256, 0.7867, 0.6956], ["O", 0.7599, 0.0646, 0.5704]]}, "structure_after_r2scan": {"lattice_angstrom": [[11.361, 0.0, 0.0], [0.0, 11.361, 0.0], [0.0, 0.0, 31.199]], "sites_fractional": [["Ge", 0.9848, 0.0301, 0.4561], ["Ge", 0.1713, 0.2501, 0.4834], ["Ge", 0.9726, 0.5019, 0.4446], ["Ge", 0.2599, 0.7835, 0.4516], ["Ge", 0.4674, 0.0097, 0.4485], ["Ge", 0.7723, 0.2872, 0.4516], ["Ge", 0.4871, 0.536, 0.4574], ["Ge", 0.7174, 0.726, 0.4629], ["Ge", 0.122, 0.3704, 0.4143], ["Ge", 0.3422, 0.1511, 0.4123], ["Ge", 0.1101, 0.8927, 0.4124], ["Ge", 0.364, 0.6383, 0.406], ["Ge", 0.6099, 0.3865, 0.4144], ["Ge", 0.8712, 0.1422, 0.405], ["Ge", 0.6255, 0.8859, 0.4146], ["Ge", 0.8473, 0.6334, 0.4059], ["Ge", 0.0068, 0.2543, 0.3625], ["Ge", 0.2499, 0.0042, 0.3647], ["Ge", 0.9957, 0.7526, 0.366], ["Ge", 0.2475, 0.4962, 0.3652], ["Ge", 0.4939, 0.2474, 0.3666], ["Ge", 0.7494, 0.0015, 0.3644], ["Ge", 0.5057, 0.7563, 0.3648], ["Ge", 0.7387, 0.4948, 0.363], ["Ge", 0.125, 0.125, 0.3186], ["Ge", 0.375, 0.375, 0.3186], ["Ge", 0.125, 0.625, 0.3186], ["Ge", 0.375, 0.875, 0.3186], ["Ge", 0.625, 0.125, 0.3186], ["Ge", 0.875, 0.375, 0.3186], ["Ge", 0.625, 0.625, 0.3186], ["Ge", 0.875, 0.875, 0.3186], ["Ge", 0.0, 0.0, 0.2731], ["Ge", 0.25, 0.25, 0.2731], ["Ge", 0.0, 0.5, 0.2731], ["Ge", 0.25, 0.75, 0.2731], ["Ge", 0.5, 0.0, 0.2731], ["Ge", 0.75, 0.25, 0.2731], ["Ge", 0.5, 0.5, 0.2731], ["Ge", 0.75, 0.75, 0.2731], ["Ge", 0.125, 0.375, 0.2276], ["Ge", 0.375, 0.125, 0.2276], ["Ge", 0.125, 0.875, 0.2276], ["Ge", 0.375, 0.625, 0.2276], ["Ge", 0.625, 0.375, 0.2276], ["Ge", 0.875, 0.125, 0.2276], ["Ge", 0.625, 0.875, 0.2276], ["Ge", 0.875, 0.625, 0.2276], ["Ge", 0.0, 0.25, 0.1821], ["Ge", 0.25, 0.0, 0.1821], ["Ge", 0.0, 0.75, 0.1821], ["Ge", 0.25, 0.5, 0.1821], ["Ge", 0.5, 0.25, 0.1821], ["Ge", 0.75, 0.0, 0.1821], ["Ge", 0.5, 0.75, 0.1821], ["Ge", 0.75, 0.5, 0.1821], ["Ge", 0.125, 0.125, 0.1366], ["Ge", 0.375, 0.375, 0.1366], ["Ge", 0.125, 0.625, 0.1366], ["Ge", 0.375, 0.875, 0.1366], ["Ge", 0.625, 0.125, 0.1366], ["Ge", 0.875, 0.375, 0.1366], ["Ge", 0.625, 0.625, 0.1366], ["Ge", 0.875, 0.875, 0.1366], ["Ge", 0.0028, 0.9955, 0.0904], ["Ge", 0.2562, 0.245, 0.0905], ["Ge", 0.0013, 0.4962, 0.0899], ["Ge", 0.2551, 0.7456, 0.0897], ["Ge", 0.5004, 0.9967, 0.0911], ["Ge", 0.755, 0.2482, 0.0901], ["Ge", 0.4995, 0.4982, 0.0905], ["Ge", 0.7616, 0.7428, 0.0919], ["Ge", 0.131, 0.3705, 0.046], ["Ge", 0.3719, 0.1124, 0.0426], ["Ge", 0.1274, 0.868, 0.0448], ["Ge", 0.3747, 0.6161, 0.0416], ["Ge", 0.6286, 0.3765, 0.0459], ["Ge", 0.8819, 0.1212, 0.0436], ["Ge", 0.633, 0.8671, 0.0507], ["Ge", 0.8778, 0.6177, 0.0415], ["Ge", 0.0312, 0.2262, 0.001], ["Ge", 0.2281, 0.003, 0.9951], ["Ge", 0.028, 0.7237, 0.9984], ["Ge", 0.2316, 0.5039, 0.995], ["Ge", 0.5194, 0.2295, 0.0057], ["Ge", 0.7362, 0.0052, 0.0037], ["Ge", 0.5274, 0.731, 0.0055], ["Ge", 0.7299, 0.5144, 0.9969], ["Tm", 0.9463, 0.7715, 0.6483], ["O", 0.2722, 0.2001, 0.5222], ["O", 0.2734, 0.7169, 0.8795], ["O", 0.3732, 0.9348, 0.5661], ["O", 0.7617, 0.7504, 0.7713], ["O", 0.0014, 0.7883, 0.948], ["O", 0.797, 0.9481, 0.8419], ["O", 0.3261, 0.686, 0.7923], ["Tm", 0.9146, 0.0962, 0.8246], ["O", 0.5071, 0.4506, 0.6413], ["Tm", 0.6899, 0.5615, 0.768], ["Zn", 0.9121, 0.2426, 0.9048], ["O", 0.5191, 0.0671, 0.6185], ["Tm", 0.9353, 0.8115, 0.753], ["O", 0.0732, 0.3814, 0.6371], ["Tm", 0.3947, 0.8528, 0.9039], ["O", 0.6229, 0.5879, 0.7039], ["O", 0.7441, 0.1147, 0.7072], ["O", 0.5789, 0.655, 0.4771], ["O", 0.5311, 0.7195, 0.8828], ["O", 0.1368, 0.622, 0.9774], ["O", 0.808, 0.7121, 0.5082], ["Tm", 0.4676, 0.5019, 0.575], ["Tm", 0.4604, 0.8728, 0.6295], ["O", 0.2641, 0.4304, 0.9465], ["Tm", 0.1714, 0.2832, 0.5849], ["O", 0.9972, 0.304, 0.954], ["Zn", 0.2155, 0.0643, 0.769], ["O", 0.9018, 0.9965, 0.7662], ["O", 0.6977, 0.2378, 0.6311], ["Tm", 0.4549, 0.8111, 0.7576], ["O", 0.6173, 0.8516, 0.5311], ["Tm", 0.7039, 0.0064, 0.5105], ["O", 0.0678, 0.8677, 0.8673], ["O", 0.3782, 0.4557, 0.7454], ["O", 0.5269, 0.2962, 0.566], ["Zn", 0.1344, 0.3433, 0.9168], ["O", 0.8172, 0.4054, 0.6788], ["O", 0.3086, 0.9584, 0.8541], ["O", 0.2958, 0.9377, 0.6559], ["Tm", 0.2692, 0.1176, 0.6668], ["O", 0.8374, 0.2621, 0.8013], ["O", 0.9043, 0.077, 0.6363], ["O", 0.7601, 0.7508, 0.8946], ["O", 0.1248, 0.3719, 0.5186], ["O", 0.4963, 0.8283, 0.9636], ["O", 0.7332, 0.2047, 0.4963], ["O", 0.8733, 0.3992, 0.4761], ["Tm", 0.903, 0.2764, 0.6366], ["O", 0.0583, 0.1394, 0.4877], ["Tm", 0.455, 0.2848, 0.7557], ["Tm", 0.5063, 0.256, 0.6387], ["O", 0.7559, 0.2215, 0.8855], ["O", 0.1077, 0.1072, 0.8194], ["O", 0.8867, 0.9656, 0.4933], ["Tm", 0.6205, 0.1319, 0.9179], ["O", 0.3321, 0.2239, 0.6116], ["O", 0.5366, 0.4614, 0.8751], ["Tm", 0.2082, 0.5459, 0.5243], ["O", 0.515, 0.2155, 0.8683], ["Tm", 0.1894, 0.2936, 0.8225], ["Tm", 0.6896, 0.0057, 0.7587], ["Tm", 0.6685, 0.7994, 0.8322], ["O", 0.9501, 0.2495, 0.7067], ["O", 0.0292, 0.3387, 0.8662], ["Tm", 0.95, 0.4347, 0.5434], ["Tm", 0.1423, 0.5661, 0.6309], ["Tm", 0.3971, 0.3432, 0.8974], ["O", 0.4026, 0.5126, 0.5047], ["O", 0.4273, 0.7494, 0.6901], ["O", 0.3329, 0.1836, 0.794], ["O", 0.8323, 0.8674, 0.6941], ["O", 0.5434, 0.9752, 0.8923], ["Tm", 0.7148, 0.7407, 0.5771], ["Tm", 0.2198, 0.5547, 0.7628], ["Tm", 0.2039, 0.814, 0.8173], ["Tm", 0.4598, 0.0666, 0.8302], ["O", 0.2675, 0.4789, 0.584], ["O", 0.1472, 0.1068, 0.7158], ["Tm", 0.6783, 0.7682, 0.6887], ["O", 0.8908, 0.824, 0.5832], ["O", 0.4354, 0.7035, 0.5874], ["Tm", 0.9254, 0.425, 0.8163], ["Tm", 0.6791, 0.5701, 0.8977], ["O", 0.0494, 0.5904, 0.567], ["Tm", 0.1588, 0.0503, 0.8855], ["O", 0.5539, 0.6656, 0.7984], ["O", 0.6248, 0.6276, 0.9789], ["O", 0.8604, 0.4788, 0.7563], ["O", 0.9733, 0.2475, 0.5686], ["O", 0.0357, 0.5838, 0.4866], ["Zn", 0.6362, 0.8423, 0.9243], ["Tm", 0.4346, 0.5576, 0.6918], ["Tm", 0.7106, 0.0423, 0.6405], ["O", 0.0497, 0.8728, 0.7008], ["Tm", 0.9892, 0.4429, 0.7087], ["O", 0.6237, 0.3806, 0.7676], ["O", 0.0799, 0.915, 0.5421], ["O", 0.0006, 0.607, 0.6758], ["O", 0.9683, 0.0766, 0.8938], ["Tm", 0.4199, 0.5991, 0.844], ["O", 0.2387, 0.5972, 0.6946], ["O", 0.7802, 0.6711, 0.6393], ["O", 0.0938, 0.4162, 0.7765], ["O", 0.6322, 0.1207, 0.9908], ["O", 0.756, 0.9644, 0.949], ["O", 0.3071, 0.4352, 0.8419], ["Tm", 0.2002, 0.9151, 0.5923], ["Tm", 0.9871, 0.7579, 0.5311], ["Tm", 0.4213, 0.1258, 0.5572], ["O", 0.1285, 0.1171, 0.9784], ["O", 0.1426, 0.7625, 0.6284], ["O", 0.7669, 0.4682, 0.9462], ["O", 0.519, 0.0658, 0.4983], ["O", 0.1384, 0.09, 0.607], ["O", 0.2414, 0.2255, 0.8885], ["O", 0.6453, 0.8582, 0.6281], ["Tm", 0.7049, 0.5031, 0.6384], ["O", 0.09, 0.7119, 0.7755], ["Tm", 0.4416, 0.7922, 0.5285], ["O", 0.8159, 0.4079, 0.5878], ["Tm", 0.6579, 0.3122, 0.8341], ["Zn", 0.1352, 0.7575, 0.9105], ["Tm", 0.7089, 0.2656, 0.5631], ["Tm", 0.9653, 0.0566, 0.7032], ["Tm", 0.7743, 0.2877, 0.7331], ["O", 0.7595, 0.4955, 0.8404], ["O", 0.6398, 0.5665, 0.5753], ["O", 0.4934, 0.2604, 0.9517], ["Tm", 0.9618, 0.0541, 0.5693], ["O", 0.55, 0.9187, 0.8025], ["O", 0.3803, 0.8822, 0.4661], ["O", 0.2487, 0.7272, 0.5047], ["O", 0.2538, 0.9442, 0.9434], ["Tm", 0.8934, 0.8963, 0.8987], ["O", 0.5813, 0.9113, 0.7169], ["O", 0.4195, 0.2095, 0.6967], ["O", 0.5937, 0.1566, 0.7878], ["O", 0.2836, 0.9032, 0.7602], ["Tm", 0.2186, 0.7995, 0.695], ["O", 0.7574, 0.0748, 0.5684]]}, "definitions": "The barrier for holes is the channel's valence edge less the insulator's, and that for electrons is the insulator's conduction edge less the channel's. By our own rule, the glass's valence edge passes over one filled level for every 20 anions, which in oxides usually puts it 0.2 to 0.7 eV under the highest, and with nitrogen can put it further. Its conduction edge passes over up to as many empty levels that are spread over fewer than ten atoms.", "run_times": ["r²SCAN and HSE06 on the channel's crystal in our DFT code (8 atoms): 44 s on 16 vCPUs (Intel Xeon).", "melt, quench and vibrations of the glass with PET-MAD, 6 runs (98 atoms): 1,172 to 2,228 s each on 4 vCPUs (AMD EPYC, Intel Xeon).", "r²SCAN relaxation of the glass in our DFT code, 6 runs (98 atoms): 175 to 570 s each on 16 vCPUs (AMD EPYC, Intel Xeon).", "levels of the glass in our DFT code, once with HSE06 and twice with dielectric-dependent PBE0, 6 runs (98 atoms): 226 to 388 s each on 16 vCPUs (AMD EPYC, Intel Xeon).", "melt and quench of the insulator on the channel with PET-MAD, 10 runs (229 atoms): 565 to 1,165 s each on 16 vCPUs (AMD EPYC, Intel Xeon).", "r²SCAN relaxation of the stack in our DFT code, 10 runs (229 atoms): 271 to 561 s each on 16 vCPUs (AMD EPYC, Intel Xeon)."]}